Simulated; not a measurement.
{"series": "The Si vacancy on IrSi (MnP type)", "what_changes": "the face", "about": "These values are gathered from the members' own records, and the series may have further members that aren't given here. A pair of members is compared in the methods that have both. The methods disagree on it if two put it in opposite orders, each by more than any stated margin, and it's otherwise too close to tell if one is within that margin. Signs are counted likewise. A percentage is null where the mean size is within the margin. Agreement between methods doesn't show that they're right.", "quantities": [{"quantity": "its migration barrier in the easiest direction, in eV", "methods_and_checks": ["Plane-wave DFT, on the structures of each member's meta-GGA, which began from a learned potential's search. PBEsol and RPBE are single points. A migration barrier is the highest saddle of the lowest route found on which the defect advances without end, over the lowest form that has the same atoms, which needn't lie on that route. The faces are bare and relaxed, and are ideal cuts unless a note says otherwise. A plane's energy here is the mean of an ideal cut's two sides, so a single face of another plane can be lower. This method missed its lab check. The main method differed from 11 measured barriers of a metal's own adatom, on faces of Al, Cu, Ir, Rh and W, by 22% on average (9 too high), and gave no value for 1 more. Our limit for passing is 20%. Vacancies, formation energies and compounds' faces are unchecked."], "members": [{"member": "(010)", "note": "Its cell has 96 sites. The potential's search left paths untried or unsettled that might be lower. In r²SCAN the Ir adatom on (010) forms for under 0.15 eV, so in equilibrium this face wouldn't stay as it was cut.", "r²SCAN": 1.31, "PBEsol": 1.36, "RPBE": 1.2}, {"member": "(011)", "note": "Its cell has 104 sites. The potential's search left paths untried or unsettled that might be lower.", "r²SCAN": 1.5, "PBEsol": 1.57, "RPBE": 1.4}], "agreement": {"margin": 0.05, "all methods": {"on_each_member's_sign": {"agree": 2, "disagree": 0}, "on_each_pair's_order": {"agree": 1, "disagree": 0}}, "PBEsol against r²SCAN": {"on_each_member's_sign": {"agree": 2, "disagree": 0}, "on_each_pair's_order": {"agree": 1, "disagree": 0}, "mean_difference": 0.06, "mean_absolute_difference_as_percent_of_the_mean_size": 4.3, "mean_absolute_difference_in_changes_between_members_as_percent_of_their_mean_size": 10.5}, "RPBE against r²SCAN": {"on_each_member's_sign": {"agree": 2, "disagree": 0}, "on_each_pair's_order": {"agree": 1, "disagree": 0}, "mean_difference": -0.105, "mean_absolute_difference_as_percent_of_the_mean_size": 7.5, "mean_absolute_difference_in_changes_between_members_as_percent_of_their_mean_size": 5.3}}}, {"quantity": "its activation energy in the easiest direction, with its effective formation from the bulk at the exact composition, in eV", "methods_and_checks": ["Plane-wave DFT, on the structures of each member's meta-GGA, which began from a learned potential's search. PBEsol and RPBE are single points. A migration barrier is the highest saddle of the lowest route found on which the defect advances without end, over the lowest form that has the same atoms, which needn't lie on that route. The faces are bare and relaxed, and are ideal cuts unless a note says otherwise. A plane's energy here is the mean of an ideal cut's two sides, so a single face of another plane can be lower. This method missed its lab check. The main method differed from 11 measured barriers of a metal's own adatom, on faces of Al, Cu, Ir, Rh and W, by 22% on average (9 too high), and gave no value for 1 more. Our limit for passing is 20%. Vacancies, formation energies and compounds' faces are unchecked."], "members": [{"member": "(010)", "note": "Its cell has 96 sites. The potential's search left paths untried or unsettled that might be lower. In r²SCAN the Ir adatom on (010) forms for under 0.15 eV, so in equilibrium this face wouldn't stay as it was cut. The crystal distorts easily: one vacancy or antisite can shift half of the bulk cell's atoms by about 0.05 Å or more, so its defects' energies and entropies may depend on the cell more than most crystals' do. ", "r²SCAN": 1.83, "PBEsol": 2.02, "RPBE": 1.6}, {"member": "(011)", "note": "Its cell has 104 sites. The potential's search left paths untried or unsettled that might be lower. The crystal distorts easily: one vacancy or antisite can shift half of the bulk cell's atoms by about 0.05 Å or more, so its defects' energies and entropies may depend on the cell more than most crystals' do. ", "r²SCAN": 2.64, "PBEsol": 2.8, "RPBE": 2.37}], "agreement": {"margin": 0.05, "all methods": {"on_each_member's_sign": {"agree": 2, "disagree": 0}, "on_each_pair's_order": {"agree": 1, "disagree": 0}}, "PBEsol against r²SCAN": {"on_each_member's_sign": {"agree": 2, "disagree": 0}, "on_each_pair's_order": {"agree": 1, "disagree": 0}, "mean_difference": 0.175, "mean_absolute_difference_as_percent_of_the_mean_size": 7.8, "mean_absolute_difference_in_changes_between_members_as_percent_of_their_mean_size": 3.7}, "RPBE against r²SCAN": {"on_each_member's_sign": {"agree": 2, "disagree": 0}, "on_each_pair's_order": {"agree": 1, "disagree": 0}, "mean_difference": -0.25, "mean_absolute_difference_as_percent_of_the_mean_size": 11.2, "mean_absolute_difference_in_changes_between_members_as_percent_of_their_mean_size": 4.9}}}]}